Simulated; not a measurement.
{"formula": "Y2Pd5Ge2", "space_group": "P4/mmm", "property": "relaxed structure and formation energy", "method": {"name": "r²SCAN", "program": "dft", "known_error": "On alloys and other crystals with few anions or none in our tests, it missed measured formation enthalpies by 0.05 eV per atom and volumes by 1.5% on average. Its competing phases and elements may have used any of our builds. Put on one zero, their energies agreed within 0.13 meV per atom in nine of ten, but about one magnetic run in fifty ended in another state."}, "notes": ["A learned potential took the relaxation's first steps, and DFT finished it. No distortion of lower symmetry was looked for, except any that an order of spins or orbitals brings, so the crystal may be unstable against one.", "The hull is built from a list of measured and predicted phases of these elements, in the same method. Most of those were relaxed by a learned potential and then loosely by DFT, which in a few left the potential's cell as it was.", "In our tests the cohesive energies of 22 transition metals missed by 0.4 eV per atom on average, and a compound carries its elements' errors in proportion.", "The states at the Fermi level are averaged over about 0.1 eV.", "A label such as Y1 counts that element's sites, in the structure's order.", "The formation energy is relative to hcp Y (ferromagnetic in r²SCAN, unlike the real metal; the moments lower that metal by about 40 meV per Y atom), fcc Pd (ferromagnetic in r²SCAN, unlike the real metal; the moments lower that metal by about 10 meV per Pd atom) and diamond Ge.", "Our list of phases has no other structure of this formula, so none was compared."], "structure": {"cell": {"a": 4.188, "c": 9.081}, "sites": [["Y", "1a", 0, 0, 0], ["Y", "1b", 0, 0, 0.5], ["Pd", "1c", 0.5, 0.5, 0], ["Pd", "4i", 0, 0.5, 0.2237], ["Ge", "2h", 0.5, 0.5, 0.3668]], "relaxed_in": "r²SCAN", "before_relaxation": {"source": "a calculated one from the Alexandria database", "space_group": "P4/mmm", "cell": {"a": 4.224, "c": 9.151}, "sites": [["Y", "1a", 0, 0, 0], ["Y", "1b", 0, 0, 0.5], ["Pd", "1c", 0.5, 0.5, 0], ["Pd", "4i", 0, 0.5, 0.2242], ["Ge", "2h", 0.5, 0.5, 0.3658]]}}, "values": {"formation_energy_eV_per_atom": -0.874, "energy_above_hull_meV_per_atom": 12, "cohesive_energy_eV_per_atom": 4.93, "band_gap_eV": 0.0, "states_at_fermi_level_per_eV_per_atom": 0.32, "unenhanced_sommerfeld_coefficient_mJ_per_K2_per_mol_of_atoms": 0.75, "density_g_per_cm3": 8.92, "volume_Å3_per_atom": 17.69, "magnetic_order": "none", "dimensions_of_bonding": 3, "is_polar": false, "nearest_neighbours_Å": {"Ge–Ge": 2.42, "Pd–Ge": 2.46, "Pd–Pd": 2.92, "Y–Pd": 2.92, "Y–Ge": 3.2}, "neighbours": {"Y1": "12 Pd (8 at 2.92 and 4 at 2.96 Å) [cuboctahedron]", "Y2": "8 Ge at 3.20 Å and 8 Pd at 3.27 Å", "Pd1": "8 Pd at 2.92 Å and 4 Y at 2.96 Å", "Pd2": "2 Ge at 2.46 Å (116° apart), 4 Y (2 at 2.92 and 2 at 3.27 Å) and 6 Pd (2 at 2.92 and 4 at 2.96 Å)", "Ge": "1 Ge at 2.42 Å, 4 Pd at 2.46 Å and 4 Y at 3.20 Å"}, "lowest_mixture_of_other_formulas": [{"formula": "YPd2Ge", "space_group": "Pnma", "share_of_atoms": 0.667, "formation_energy_eV_per_atom": -0.938, "structure_is_from": "the Materials Project"}, {"formula": "Y2Pd9Ge3", "space_group": "C2/c", "share_of_atoms": 0.259, "formation_energy_eV_per_atom": -0.754, "structure_is_from": "Alexandria"}, {"formula": "YPd3", "space_group": "Pm-3m", "share_of_atoms": 0.074, "formation_energy_eV_per_atom": -0.883, "structure_is_from": "the Materials Project"}], "energy_above_that_mixture_meV_per_atom": 12}, "notes_on_the_results": {"notes": ["The relaxed crystal is itself among the listed phases, one from Alexandria.", "No lower state came from starting with parallel spins."]}, "run_times": {"relaxation_and_ground_state": ["The learned potential PET-MAD, first guess at the structure, which DFT may not use (9 atoms): 13 s on 4 vCPUs (AMD EPYC).", "r²SCAN single point, 5 runs (9 atoms): from 9 s (196 k-points, light settings) to 18 s (576 k-points) on 4 vCPUs (AMD EPYC), summing to 68 s.", "r²SCAN relaxation (9 atoms, 256 k-points, 5 steps): 24 s on 4 vCPUs (AMD EPYC).", "r²SCAN single point with band energies (9 atoms, 294 k-points, bands at 144 k-points): 11 s on 16 vCPUs (AMD EPYC).", "Together these used 9.9 vCPU-minutes."]}}